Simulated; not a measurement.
{"formula": "Sc2O2IBr", "space_group": "C2/m", "property": "one free layer's structure and bands, and the energy to peel it off the crystal", "method": {"name": "r²SCAN+rVV10, with HSE06 for the gap that is marked so", "program": "dft", "known_error": "In our tests its exfoliation energies lay within the wide scatter of measurements for three crystals and 35% under the one measurement for a fourth, the gaps of 11 monolayers were on average a fifth narrower than tunnelling spectra give on a substrate (which itself narrows them), and the ionisation energies of three dichalcogenides were within 0.15 eV of the usual values on a substrate, so that with the narrow gaps their affinities came out 0.4 to 0.6 eV too large, while wide-gap BN's ionisation energy was 1.5 eV too small. Those tests were all without HSE06."}, "notes": ["The layer's other figures leave out spin–orbit coupling.", "The shortest contact between the crystal's layers is Br–Br.", "The layer was relaxed with about 14 Å of vacuum between its images, keeping its symmetry, and wasn't tested for distortions or unstable vibrations. Its cell is converged to about 0.3% by its stress, with any steps made between relaxations in fixed cells.", "The space group and the ground state are the bulk crystal's, as are the sizes of the errors in the later notes, though their warnings about the method hold for the layer too.", "The remaining notes are on the crystal's structure and ground state.", "The gap in r²SCAN+rVV10 is typically 20 to 30% too narrow, by our tests.", "With spin–orbit coupling a gap in r²SCAN+rVV10 is usually too narrow, so it needn't be nearer the real one than the gap without."], "caution": "Some of these results are doubtful; see the notes after them.", "values": {"exfoliation_energy_meV_per_Å2": 13.4, "exfoliation_energy_meV_per_atom": 30, "layer_band_gap_eV": 2.95, "layer_gap_is_direct": false, "layer_least_direct_gap_eV": 3.09, "layer_valence_top_at": "Γ", "layer_conduction_bottom_at": "S", "layer_band_gap_hse06_eV": 3.77, "layer_band_gap_with_spin_orbit_eV": 2.83, "layer_ionisation_energy_eV": 6.71, "layer_electron_affinity_eV": 3.75, "layer_magnetic_order": "none", "layer_thickness_between_outermost_nuclei_Å": 5.97, "layer_strain_when_freed_percent": 0.0, "layer_spacing_in_the_crystal_Å": 9.24, "shortest_contact_between_layers_Å": 4.01}, "structure": {"free_layer": {"layer_group_in_its_standard_setting": "p2_1/m11", "cell": {"a": 3.82, "b": 7.094, "gamma": 90.0}, "columns": ["element", "x", "y", "height_Å"], "atoms": [["Sc", 0.25, 0.6238, -1.001], ["Sc", 0.25, 0.1263, -0.951], ["Sc", 0.75, 0.8737, 0.951], ["Sc", 0.75, 0.3762, 1.001], ["O", 0.75, 0.6202, -0.142], ["O", 0.75, 0.1293, -0.099], ["O", 0.25, 0.8707, 0.099], ["O", 0.25, 0.3798, 0.142], ["I", 0.75, 0.8764, -2.885], ["I", 0.25, 0.1236, 2.885], ["Br", 0.25, 0.3706, -2.987], ["Br", 0.75, 0.6294, 2.987]], "relaxed_in": "r²SCAN+rVV10"}, "bulk_crystal": {"cell": {"a": 18.515, "b": 3.82, "c": 7.094, "beta": 93.04}, "sites": [["Sc", "4i", 0.196, 0, 0.1166], ["Sc", "4i", 0.1985, 0, 0.6189], ["O", "4i", 0.2555, 0, 0.3715], ["O", "4i", 0.2575, 0, 0.8807], ["I", "4i", 0.4058, 0, 0.6459], ["Br", "4i", 0.0883, 0, 0.8486]], "relaxed_in": "r²SCAN+rVV10", "starting_structure": "a calculated one, made by putting other elements into a structure from the Materials Project or the Crystallography Open Database and relaxing it with the learned potential PET-OMat"}}, "ground_state": {"method": "r²SCAN+rVV10", "program": "dft", "energy_above_hull_meV_per_atom": 0, "magnetic_order": "none"}, "notes_on_the_results": {"notes": ["Where the edges lie is less sure than the gap, since other valleys may come close.", "In HSE06, by the DFT code, at the same positions and without spin–orbit coupling, the layer's gap is 3.77 eV, indirect by 0.24 eV. The crystal's gap in HSE06 is 3.74 eV.", "In the DFT code's r²SCAN+rVV10, the layer's gap is 2.83 eV with spin–orbit coupling and 2.95 eV without."]}, "run_times": {"this_property": ["r²SCAN+rVV10 single point, 9 runs (12 atoms): from 12 s to 31 s (both of those: 72 k-points) on 4 vCPUs, summing to 3.4 min.", "r²SCAN+rVV10 single point (12 atoms, 72 k-points): 5 s on 16 vCPUs (AMD EPYC).", "r²SCAN+rVV10 relaxation in a fixed cell, 3 runs (12 atoms, 24 k-points, cell with vacuum): from 7 s (4 steps) to 8 s (5 steps) on 16 vCPUs (AMD EPYC), summing to 22 s.", "r²SCAN+rVV10 single point with band energies, 4 runs (12 atoms): from 5 s (18 k-points, bands at 20 k-points) to 10 s (18 k-points, bands at 53 k-points) on 16 vCPUs, summing to 32 s.", "HSE06 single point with band energies, 2 runs (12 atoms, bands at 1 k-point): 13 s (18 k-points, cell with vacuum) and 17 s (48 k-points) on 16 vCPUs (AMD EPYC).", "r²SCAN+rVV10+SOC single point with band energies, 2 runs (12 atoms, 15 k-points, cell with vacuum): 11 s (bands at 12 k-points) and 11 s (with a search for the band edges over many further k-points) on 16 vCPUs (AMD EPYC).", "Together these used 43 vCPU-minutes."]}}